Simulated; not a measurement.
{"fragment": "MoOF4", "formula": "MoOF4", "covered_by": "Al*, 16 in the cell, or 14.3 a nm²", "face": "Mo(110)", "about": "Part of a network of reactions for the thermal atomic layer deposition of Mo on itself. The slab was cut from the crystal at rev-vdW-DF2's lattice (a = 3.149 Å), and is 6.7 Å thick, with its lowest 50% of atoms held. In rev-vdW-DF2's tests of this slab with Cl, CO and an adatom, a finer k-mesh than the energies' moved an energy of adsorption by up to 0.03 eV (1.5%), a wider cell (where the site was the same) by 0.02 eV (0.8%), and more held layers by 0.02 eV (0.9%), where the percentages are of those energies' mean size. ", "method": "Plane-wave PAW DFT in our DFT code. rev-vdW-DF2 made the structures and vibrations, from starts that learned potentials proposed, and r²SCAN+rVV10, optB88-vdW and RPBE are single points on those structures. optB88-vdW is close kin to rev-vdW-DF2, so their agreement shows little. RPBE has no dispersion, so it binds large fragments too weakly, to the slab and to each other. A star marks what is adsorbed. Energies are electronic, with no zero-point energy unless they say so. PET-MAD ran with D3 dispersion. The slab is Mo64, with its lowest 32 atoms held, in a cell of 1.12 nm² by 25 Å, with a dipole correction. Its k-mesh is 2×2 shifted for structures and 3×3 for energies, which are extrapolated from a Gaussian smearing of 0.2 eV. Each energy had a search for lower electronic states. rev-vdW-DF2's also tested for a magnet, and the other methods have spin only where it found one. In a bond or a structure the slab's atoms are marked (s) and the layer's (l), and z is from the slab's highest atom under the layer alone. Atoms count as bonded within 1.22 times the sum of their covalent radii plus 0.1 Å, and hollows of different stacking aren't told apart. Wavenumbers are with the slab held still, so by the reduced mass the stretch of a bond to one of its atoms is too low, by up to about half where that atom is much the lighter. The layer is held still too, so the stretch of a heavy atom's bond to one of its light atoms can be several times too low. The layer serves as the surface. Its atoms stay near their places in the lowest arrangement found in which all touch the slab, and none of the slab's moves by over about 1.8 Å. Each energy is taken against that layer alone. Whatever the equation names is added to the whole layer. Whether such a layer would form, or last at a process's temperature, isn't tested here.", "the_layer_alone_in_rev-vdW-DF2": {"copies_by_their_bonds": {"Al to 3 Mo": 16}, "contacts_of_bonding_length_between_copies": {"Al–Al": 48}}, "known_errors": ["Against 9 binding energies of H, O and small molecules on Ru, Rh and Ir, derived from measurements, the mean absolute error was 0.33 eV (29% of the mean size) in rev-vdW-DF2, 0.49 (43%) in r²SCAN+rVV10, 0.33 (29%) in optB88-vdW and 0.29 (25%) in RPBE. In rev-vdW-DF2, all of them were too strong. RPBE's error is mostly that of NH₃ and two alkanes, which it binds too weakly or not at all. In rev-vdW-DF2, 7 differences between them of over 0.2 eV (0.61 on average) were 25% off, and 100% had the right sign. So rev-vdW-DF2 missed our pass mark (0.2 eV and 25%, with differences under 50% off and 85% right in sign). Trends between faces are barely tested. No measured case had a halogen, a precursor or a large ligand, or was on Mo or a compound.", "In all 26 whole reactions that were checked against tabulated enthalpies (of metal halides, carbonyls and RuO₄), all four methods put the way from the gaseous precursor to the film too far uphill, by a mean 1.6 to 1.9 eV a molecule (47% to 57% of the mean size). Their spread doesn't show this error, and how it's shared among the steps is unknown.", "That check is of clean faces. Among spectators only two values were checked, water's binding among O on Ru and CO's barrier to burning among O on Rh (with 0.44 of a layer, against the measured 0.5), and the mean absolute error was 0.18 eV (20% of the mean size) in rev-vdW-DF2, 0.33 (37%) in r²SCAN+rVV10, 0.18 (21%) in optB88-vdW and 0.27 (30%) in RPBE. These are too few for a pass.", "A lower arrangement may exist. A fragment that is no step's reactant has seldom had such a start.", "Of 161 random states and tops on covered faces, a search twice as long from another seed found one lower by over 0.1 eV for 29 (18%), by 1.12 eV at most, and only a higher one for 25. It found one for 1 of the 2 that had none.", "In 14 random cases with no spin in the narrower cells, VASP's r²SCAN+rVV10 gave the saddles' heights over their two ends within 0.008 eV of this program's on average (1.0% of their mean size), and 0.04 eV at worst."], "search": "The learned potential PET-MAD relaxed 112 starts, and then 96 changes to the lowest. The starts brought the free molecule down onto the layer, and as that could bond its centre to the surface, 72 more were docked. Another learned potential relaxed the lowest again, with more starts. DFT relaxed 5 of the proposed structures.", "reaction": "MoOF4(g) → MoOF4*", "its_energy_eV": {"covered": {"rev-vdW-DF2": -3.28, "r²SCAN+rVV10": -4.27, "optB88-vdW": -3.57, "RPBE": -1.93, "range": "2.34 eV, 72% of their mean size (0.99 eV without RPBE)", "signs": "agree"}, "clean": {"rev-vdW-DF2": -3.61, "r²SCAN+rVV10": -4.19, "optB88-vdW": -3.7, "RPBE": -2.01}}, "rise_from_the_clean_face_eV": {"rev-vdW-DF2": 0.32, "r²SCAN+rVV10": -0.08, "optB88-vdW": 0.13, "RPBE": 0.08, "range": "0.40 eV, 262% of their mean size (0.40 eV without RPBE)", "signs": "differ"}, "in_rev-vdW-DF2": {"bonded": "Mo to 2 Al; F to 1 Al (×3); O to 2 Al", "bonded_on_the_clean_face": "Mo to 4 Mo; F to 1 Mo (×3); O to 3 Mo", "bonds_to_the_slab_Å": {"Mo1–Al(l)": [2.53, 2.8], "F2–Al(l)": [1.88], "F4–Al(l)": [1.83], "F5–Al(l)": [1.8], "O6–Al(l)": [1.81, 1.94]}, "own_bonds_Å": {"Mo1–F2": 2.13, "Mo1–F3": 1.87, "Mo1–F4": 2.26, "Mo1–F5": 2.32, "Mo1–O6": 2.0}, "bader_charge_e": -3.4, "bader_charges_e": {"Mo1": 1.27, "F2": -0.84, "F3": -0.6, "F4": -0.85, "F5": -0.87, "O6": -1.51}, "work_function_eV": {"the_layer_alone": 4.59, "with_it": 4.88}, "moment_of_the_cell_μB": 1.82, "structure_Å": "Mo1 0.00 0.00 4.32; F2 -1.91 0.89 3.95; F3 1.37 0.23 5.56; F4 0.21 2.24 4.07; F5 1.33 -1.86 3.92; O6 -1.19 -1.35 3.46; Al(l) 0.89 0.33 1.97; Al(l) -1.93 0.01 2.29; Al(l) 0.15 2.88 2.36; Al(l) 1.80 -2.30 2.24; Al(l) -1.02 -2.63 2.19"}, "doubts": ["Some of these results are doubtful; see the notes after them."], "notes_on_the_results": {"doubts": ["In rev-vdW-DF2 3 of 5 starts of MoOF4* didn't stay as they were. The lowest of those became MoOF3* + F*, 0.70 eV below the given state, which may be short-lived.", "On PET-MAD 34 of 112 starts of MoOF4* broke up, so it may split as it lands. Its state is only the lowest that stayed whole.", "On PET-MAD 55 of 112 starts of MoOF4* on the clean face broke up, so it may split as it lands. Its state is only the lowest that stayed whole."]}, "run_times": ["a search for a fragment's layers with the learned potential PET-MAD (82 atoms): 610 s on 16 vCPUs (AMD EPYC).", "anneals by molecular dynamics, and relaxations with a learned potential, and not DFT (80 atoms): 119 s on one shared H100.", "relaxations with a learned potential, and not DFT, 2 runs (80 to 86 atoms): 1 to 8 s each on one shared H100.", "rev-vdW-DF2 relaxation of a slab in our DFT code, 8 runs (80 to 86 atoms): 33 to 474 s each on 16 vCPUs (AMD EPYC, Intel Xeon).", "rev-vdW-DF2 single point on a slab in our DFT code, with a search for lower electronic states, 4 runs (80 to 86 atoms): 21 to 314 s each on 16 vCPUs (AMD EPYC).", "a search for a fragment's poses with the learned potential PET-MAD (86 atoms): 1,491 s on 16 vCPUs (Intel Xeon).", "r²SCAN+rVV10 single point on a slab in our DFT code, with a search for lower electronic states, 2 runs (80 to 86 atoms): 193 to 390 s each on 16 vCPUs (AMD EPYC).", "optB88-vdW single point on a slab in our DFT code, with a search for lower electronic states, 2 runs (80 to 86 atoms): 53 to 542 s each on 16 vCPUs (AMD EPYC, Intel Xeon).", "RPBE single point on a slab in our DFT code, with a search for lower electronic states, 2 runs (80 to 86 atoms): 50 to 220 s each on 16 vCPUs (AMD EPYC).", "rev-vdW-DF2 force constants of an adsorbate by finite differences in our DFT code (86 atoms): 3,092 s on 16 vCPUs (Intel Xeon)."]}